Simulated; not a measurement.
{"formula": "Ta3Mo(PO4)6", "space_group": "R3", "property": "electric field gradients and quadrupole couplings", "method": {"name": "r²SCAN+U (U = 2.7 eV on Mo)", "program": "dft", "known_error": "In our tests on 74 crystals, none a known magnet or with a U, 83 quadrupole couplings lay typically 10% from the measured ones, but small ones can be far off, and in four salts with nearly degenerate d orbitals Fe's Mössbauer splittings were mostly 1.6 to 3 times too large."}, "notes": ["The gradients are for atoms at rest. Vzz is the tensor's principal value of largest size. A coupling is the size of eQVzz/h, for the isotope's tabulated quadrupole moment Q (Stone, IAEA, INDC(NDS)-0833, 2021). A site's number counts its element's sites in the structure's order.", "Spin–orbit coupling is left out, which can move the gradients at and beside Ta. In our tests it moved some heavy elements' by next to nothing, and Bi's in Bi₂Se₃ by over half.", "The gradients are those of the magnetic state, whose order, uneven filling of the orbitals or slight distortion can give a site a gradient or an asymmetry that the structure's symmetry forbids. Where it makes a site's atoms differ, the largest is given. An NQR line leaves out the hyperfine field of that order, which would split it.", "The remaining notes are on the crystal's structure and ground state.", "The gap in r²SCAN+U may be too narrow, but a U on Mo or W can also open a gap in a crystal that is really a metal.", "r²SCAN+U can choose the wrong magnetic order, or give one to a crystal that really has none."], "caution": "The crystal's structure or ground state is in some doubt; see the notes after the results.", "structure": {"cell": {"a": 8.672, "c": 22.375}, "sites": [["Ta", "3a", 0, 0, 0], ["Ta", "3a", 0, 0, 0.215], ["Ta", "3a", 0, 0, 0.4984], ["Mo", "3a", 0, 0, 0.7141], ["P", "9b", -0.0019, 0.2821, 0.6079], ["P", "9b", 0.0044, 0.7206, 0.1066], ["O", "9b", 0.0513, 0.8473, 0.0526], ["O", "9b", 0.0593, 0.8379, 0.7677], ["O", "9b", 0.0214, 0.195, 0.5511], ["O", "9b", -0.0043, 0.1867, 0.2621], ["O", "9b", 0.1491, 0.6601, 0.8298], ["O", "9b", 0.1727, 0.4445, 0.3273], ["O", "9b", 0.1604, 0.684, 0.1145], ["O", "9b", 0.1764, 0.4571, 0.6186]], "relaxed_in": "r²SCAN+U (U = 2.7 eV on Mo)", "starting_structure": "a guess, made by putting other elements into a known structure and scaling its cell"}, "values": {"sites": {"Ta1": {"Vzz_1e21_V_per_m2": 4.82, "asymmetry": 0.0, "isotope": "181Ta", "quadrupole_coupling_size_MHz": 369, "highest_NQR_line_MHz": 79.1}, "Ta2": {"Vzz_1e21_V_per_m2": 5.83, "asymmetry": 0.0, "isotope": "181Ta", "quadrupole_coupling_size_MHz": 447, "highest_NQR_line_MHz": 95.8}, "Ta3": {"Vzz_1e21_V_per_m2": -1.27, "asymmetry": 0.0, "isotope": "181Ta", "quadrupole_coupling_size_MHz": 97.4, "highest_NQR_line_MHz": 20.9}, "Mo": {"Vzz_1e21_V_per_m2": 0.46, "asymmetry": 0.0, "isotope": "95Mo", "quadrupole_coupling_size_MHz": 0.244, "highest_NQR_line_MHz": 0.073}, "P1": {"Vzz_1e21_V_per_m2": -2.92, "asymmetry": 0.29}, "P2": {"Vzz_1e21_V_per_m2": -3.46, "asymmetry": 0.34}, "O1": {"Vzz_1e21_V_per_m2": 10.0, "asymmetry": 0.1, "Vzz_axis": "towards a neighbouring P", "isotope": "17O", "quadrupole_coupling_size_MHz": 6.21, "highest_NQR_line_MHz": 1.86}, "O2": {"Vzz_1e21_V_per_m2": 9.74, "asymmetry": 0.13, "Vzz_axis": "towards a neighbouring P", "isotope": "17O", "quadrupole_coupling_size_MHz": 6.03, "highest_NQR_line_MHz": 1.8}, "O3": {"Vzz_1e21_V_per_m2": 10.2, "asymmetry": 0.04, "Vzz_axis": "towards a neighbouring P", "isotope": "17O", "quadrupole_coupling_size_MHz": 6.3, "highest_NQR_line_MHz": 1.89}, "O4": {"Vzz_1e21_V_per_m2": 9.7, "asymmetry": 0.07, "Vzz_axis": "towards a neighbouring P", "isotope": "17O", "quadrupole_coupling_size_MHz": 6.01, "highest_NQR_line_MHz": 1.8}, "O5": {"Vzz_1e21_V_per_m2": 9.94, "asymmetry": 0.11, "Vzz_axis": "towards a neighbouring P", "isotope": "17O", "quadrupole_coupling_size_MHz": 6.15, "highest_NQR_line_MHz": 1.84}, "O6": {"Vzz_1e21_V_per_m2": 9.64, "asymmetry": 0.13, "Vzz_axis": "towards a neighbouring P", "isotope": "17O", "quadrupole_coupling_size_MHz": 5.97, "highest_NQR_line_MHz": 1.78}, "O7": {"Vzz_1e21_V_per_m2": 9.68, "asymmetry": 0.07, "Vzz_axis": "towards a neighbouring P", "isotope": "17O", "quadrupole_coupling_size_MHz": 5.99, "highest_NQR_line_MHz": 1.8}, "O8": {"Vzz_1e21_V_per_m2": 9.87, "asymmetry": 0.06, "Vzz_axis": "towards a neighbouring P", "isotope": "17O", "quadrupole_coupling_size_MHz": 6.11, "highest_NQR_line_MHz": 1.83}}}, "ground_state": {"method": "r²SCAN+U", "program": "dft", "energy_above_hull_meV_per_atom": 0, "magnetic_order": "ferromagnetic", "kind_of_order_is_decided_in_this_method": false}, "notes_on_the_results": {"notes": ["By Löwdin's projections, O1's p orbital along the axis of Vzz holds 1.54 electrons, and the two across it 1.77 each on average; O3's p orbital along the axis of Vzz holds 1.54 electrons, and the two across it 1.77 each on average; O5's p orbital along the axis of Vzz holds 1.54 electrons, and the two across it 1.77 each on average. These counts move charge from anions to cations, so they compare only between sites with like neighbours, and to about 0.03 electron. In our tests such counts followed large changes of a gradient, but not always those of about 10%.", "The remaining notes are on the crystal's structure and ground state.", "The magnetic order is undecided, since the lowest states are too close to rank with confidence. The spins lie 8.7 Å or more apart and hardly couple, so they would be paramagnetic at all but the lowest temperatures."]}, "run_times": {"this_property": ["r²SCAN+U single point with electric field gradients (34 atoms, 98 k-points, spin-polarised): 47 s on 16 vCPUs (AMD EPYC).", "r²SCAN+U single point (34 atoms, 98 k-points, spin-polarised): 60 s on 16 vCPUs (AMD EPYC).", "Together these used 29 vCPU-minutes."]}}